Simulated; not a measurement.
{"formula": "HoB4", "space_group": "P4/mbm", "property": "optical response and colour of a metal", "method": {"name": "r²SCAN", "program": "our DFT code", "known_error": "In our tests on 21 metals, its reflectance near 633 nm missed the measured one by 4 percentage points in the median, but by 19 to 28 in copper, TiN and AuAl₂, and in an earlier test by 38 in VN."}, "notes": ["The spectrum is that of independent particles, without local fields or spin–orbit coupling. The free electrons' damping isn't calculated, but taken as 0.1 eV. The transitions between bands are smeared by 0.1 eV, and their lifetimes, which would smooth peaks and dips, are left out.", "A reflectance is a flat surface's at normal incidence, and the colour is that of its mirror reflection in daylight. They and ε are means over polarisations. The film is free-standing and has that mean ε, and the sunlight is AM1.5G. The sphere is far smaller than the wavelength, and a value for a range is a mean over photon energy. The dip is the lowest clear local minimum from 390 to 750 nm, and its place is only rough.", "The 4f electrons of Ho are held in the core, so every transition from or to them is missing.", "The lowest plasmon is taken as the first energy at which ε₁ rises through zero with an ε₂ under 2, or under 5 if that zero is sharp. The strongest peak of energy loss can lie far higher.", "The remaining notes are on the crystal's structure and ground state.", "Ho is calculated as trivalent, with its 4f electrons held in the core, so their moment and levels are left out. Its PAW file is pslibrary's, regenerated with an added f projector that was set by agreement with VASP."], "values": {"unscreened_plasma_energy_of_free_electrons_eV": 3.43, "least_unscreened_plasma_energy_over_polarisations_eV": 2.93, "polarisation_of_plasmon_and_onset": "along c", "lowest_plasmon_eV": 2.34, "interband_onset_eV": null, "width_of_clear_window_above_plasmon_eV": 0.0, "reflectance_percent": {"450 nm": 33, "550 nm": 34, "633 nm": 40, "650 nm": 42}, "permittivity_at_633_nm": {"ε1": 0.67, "ε2": 7.5}, "dip_in_reflectance": {"wavelength_nm": 520, "reflectance_percent": 29}, "interband_ε2": {"0.5 eV": 52, "0.75 eV": 46, "1 eV": 28, "1.25 eV": 16, "1.5 eV": 9.9, "2 eV": 7.3, "3 eV": 8.1, "5 eV": 8.6}, "colour_CIELAB": {"L*": 65, "a*": 7, "b*": 3, "C*": 7}, "sunlight_absorbed_by_an_opaque_piece_percent": 50, "daylight_through_a_10_nm_film_percent": 51, "width_of_hyperbolic_range_eV": 0.0, "absorption_of_a_small_sphere_in_water_um2_per_um3": {"400 to 700 nm": 21, "700 to 1350 nm": 8.3}, "mean_interband_ε2_from_800_to_2500_nm": 29}, "structure": {"cell": {"a": 7.071, "c": 3.998}, "sites": [["Ho", "4g", 0.1821, 0.6821, 0], ["B", "4e", 0, 0, 0.203], ["B", "4h", 0.4127, 0.9127, 0.5], ["B", "8j", 0.0386, 0.1761, 0.5]], "relaxed_in": "r²SCAN", "starting_structure": "a calculated one from the Materials Project"}, "ground_state": {"method": "r²SCAN", "program": "our DFT code", "energy_above_hull_meV_per_atom": 0, "magnetic_order_without_4f_moments": "none"}, "notes_on_the_results": {"notes": ["The free electrons' plasma energy is 3.43 eV (2.9 across c and 4.2 along c). The plasmon is given for light polarised along c, where the crystal conducts best. With the transitions between bands, the lowest plasmon lies at 2.34 eV, where that polarisation's ε₁ rises through zero and ε₂, with the free electrons' part, is 4.4. With such a loss a zero counts only if its width is under a fifth of its energy, and this one's width is 0.43 eV. By axis, the lowest plasmons are: none under 8 eV (a zero at 0.77 eV is too damped) across c and 2.34 eV along c.", "Up to 8 eV, the mean ε₂ of the transitions between bands has a local peak of 10 at 4.6 eV. For light polarised along c, the ε₂ of the transitions between bands is already over 1 at 0.3 eV, the lowest energy that is looked at, so no onset is given. It is over 1 at the plasmon, so no clear window, in which it would stay under 1, opens there.", "At 633 nm, by axis, ε is 3.0 + 8.2i across c and −4.0 + 6.2i along c. Depending on the polarisation, it reflects 34% across c and 53% along c, a contrast of 19 points.", "Between 0.5 and 5 eV, a small sphere of it in water absorbs with its most prominent peak at 2.24 eV, where its cross-section for each volume is 24 μm² per μm³ and ε is −1.8 + 4.9i for the polarisation that absorbs most. By 5 eV that cross-section has risen further, to 40. The sphere's plasmon needs ε₁ near −3.5 and a small ε₂.", "From 1.65 eV to 2.34 eV, ε₁ is negative for one polarisation and positive for another, and that is the widest of several such stretches. But to count as hyperbolic it has to be larger in size than ε₂ in both, and no such range is 0.05 eV wide. Within that stretch it comes nearest at 2.11 eV, where ε is 4.2 + 7.9i across c and −3.0 + 5.8i along c."]}, "run_times": {"this_property": ["Our DFT code, r²SCAN single point with independent-particle optics (20 atoms, 300 k-points, 88 empty bands): 16 min on 4 vCPUs (AMD EPYC)."]}}